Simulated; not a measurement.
{"formula": "C12H6F4", "space_group": "P-1", "property": "orbital make-up of the electronic states", "method": {"name": "r²SCAN+rVV10, with Löwdin's projections of the states", "program": "our DFT code", "known_error": "In our tests on 61 crystals, our DFT code and VASP agreed within 0.05 eV on a centre and 1 point on a share nine times in ten, but another choice of orbitals often changes a share by 10 to 60% of itself, and typically moves a centre by 0.1 eV, or by 0.3 for an early metal's d and 0.7 for a metal's p."}, "notes": ["Our DFT code projects the states on free atoms' orbitals, made orthogonal by Löwdin's method, and our own script averages over energy, so counts and shares are approximate.", "A shell's centre is the mean energy of the middle 80% of its filled states, over all its element's atoms, and its marks are the means around their 10% and 90% points. Its count includes its share of the bonds, so a formally empty shell has one too.", "What a shell has below the lowest energy that is counted, as in the 2s bands of N, O and F, is left out, so its count can be short.", "Energies are from the valence-band top, and states are counted down to −12 eV. A shell may have gaps between its marks, so its centre is a mean and needn't be a level. Weight in a distant band can pull a mark far out, and the centre too.", "The shares of the highest filled and the lowest empty state are means over any states that are degenerate with them. Those within 0.3 eV can differ, since a flatter band nearby can outweigh that state.", "The rest of the states lies in shells that aren't named, such as most elements' outer s, or in no orbital, as between the atoms.", "The remaining notes are on the crystal's structure and ground state.", "In a crystal of molecules, the gap in r²SCAN+rVV10 was typically 35 to 45% narrower than by G₀W₀ in our tests."], "structure": {"cell": {"a": 5.028, "b": 6.92, "c": 7.423, "alpha": 107.97, "beta": 99.44, "gamma": 107.31}, "sites": [["C", "2i", 0.0719, 0.3208, 0.1528], ["C", "2i", 0.2113, 0.8387, 0.9235], ["C", "2i", 0.3158, 0.457, 0.2205], ["C", "2i", 0.3486, 0.9448, 0.1264], ["C", "2i", 0.3728, 0.9009, 0.8001], ["C", "2i", 0.3907, 0.384, 0.6998], ["H", "2i", 0.2954, 0.3634, 0.818], ["H", "2i", 0.2534, 0.435, 0.6091], ["H", "2i", 0.3844, 0.2252, 0.6057], ["F", "2i", 0.2048, 0.9007, 0.2538], ["F", "2i", 0.2566, 0.8056, 0.6046]], "relaxed_in": "r²SCAN+rVV10", "starting_structure": "a measured one from the Crystallography Open Database"}, "values": {"filled_shells": {"C 2p": {"electrons_per_atom": 2.6, "centre_eV": -4.94, "lower_mark_eV": -9.5, "upper_mark_eV": -0.7}, "H 1s": {"electrons_per_atom": 0.6, "centre_eV": -5.07, "lower_mark_eV": -7.1, "upper_mark_eV": -1.9}, "F 2p": {"electrons_per_atom": 5.2, "centre_eV": -6.42, "lower_mark_eV": -9.7, "upper_mark_eV": -3.8}}, "shares_within_0.3_eV_of_the_valence_band_top_percent": {"C 2p": 90, "F 2p": 5, "H 1s": 5, "the rest": 1}, "shares_within_0.3_eV_of_the_conduction_band_bottom_percent": {"C 2p": 91, "H 1s": 4, "F 2p": 3, "the rest": 3}, "shares_of_the_highest_filled_state_percent": {"C 2p": 89, "F 2p": 6, "H 1s": 4, "the rest": 1}, "shares_of_the_lowest_empty_state_percent": {"C 2p": 91, "F 2p": 3, "H 1s": 3, "the rest": 3}}, "ground_state": {"method": "r²SCAN+rVV10", "program": "our DFT code", "energy_above_hull_meV_per_atom": 440, "magnetic_order": "none"}, "notes_on_the_results": {"notes": ["The remaining notes are on the crystal's structure and ground state.", "Its volume ends 7% smaller than in the measured structure from which it began. The calculation leaves out thermal and zero-point expansion."]}, "run_times": {"this_property": ["Our DFT code, r²SCAN+rVV10 single point with density of states (22 atoms, 96 k-points, 864-point k-mesh for the density of states): 31 s on 16 vCPUs (AMD EPYC)."]}}